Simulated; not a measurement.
{"formula": "Rb2SiBr6", "space_group": "Fm-3m", "property": "orbital make-up of the electronic states", "method": {"name": "r²SCAN+rVV10, with Löwdin's projections of the states", "program": "our DFT code", "known_error": "In our tests on 61 crystals, our DFT code and VASP agreed within 0.05 eV on a centre and 1 point on a share nine times in ten, but another choice of orbitals often changes a share by 10 to 60% of itself, and typically moves a centre by 0.1 eV, or by 0.3 for an early metal's d and 0.7 for a metal's p."}, "notes": ["Our DFT code projects the states on free atoms' orbitals, made orthogonal by Löwdin's method, and our own script averages over energy, so counts and shares are approximate.", "A shell's centre is the mean energy of the middle 80% of its filled states, over all its element's atoms, and its marks are the means around their 10% and 90% points. Its count includes its share of the bonds, so a formally empty shell has one too.", "Energies are from the valence-band top, and states are counted down to −17 eV. A shell may have gaps between its marks, so its centre is a mean and needn't be a level. Weight in a distant band can pull a mark far out, and the centre too.", "The shares of the highest filled and the lowest empty state are means over any states that are degenerate with them. Those within 0.3 eV can differ, since a flatter band nearby can outweigh that state.", "These states are calculated without spin–orbit coupling, which would split Br 4p and Rb 4p.", "The remaining notes are on the crystal's structure and ground state.", "The gap of a halide in r²SCAN+rVV10 is typically 25 to 35% too narrow, by our tests."], "caution": "Some of these results are doubtful; see the notes after them.", "values": {"filled_shells": {"Rb 4p": {"electrons_per_atom": 6.0, "centre_eV": -9.39, "lower_mark_eV": -9.4, "upper_mark_eV": -9.3}, "Si 3p": {"electrons_per_atom": 2.2, "centre_eV": null, "lower_mark_eV": null, "upper_mark_eV": -3.7}, "Br 4p": {"electrons_per_atom": 5.4, "centre_eV": -1.69, "lower_mark_eV": -4.1, "upper_mark_eV": -0.4}}, "shares_within_0.3_eV_of_the_valence_band_top_percent": {"Br 4p": 99}, "shares_within_0.3_eV_of_the_conduction_band_bottom_percent": {"Br 4p": 49, "Si 3p": 1, "the rest": 51}, "shares_of_the_highest_filled_state_percent": {"Br 4p": 100}, "shares_of_the_lowest_empty_state_percent": {"Br 4p": 48, "the rest": 52}}, "structure": {"cell": {"a": 10.298}, "sites": [["Rb", "8c", 0.25, 0.25, 0.25], ["Si", "4a", 0, 0, 0], ["Br", "24e", 0.2344, 0, 0]], "relaxed_in": "r²SCAN+rVV10", "starting_structure": "a calculated one from the Alexandria database"}, "ground_state": {"method": "r²SCAN+rVV10", "program": "our DFT code", "energy_above_hull_meV_per_atom": 26, "magnetic_order": "none"}, "notes_on_the_results": {"notes": ["Part of Si 3p lies far down, among the s bands, which pull its lower mark down to −14.2 eV, and can pull its centre too, which comes out at −6.69 eV, so neither is given as a value.", "The highest energy at which Rb 4p holds most of the states is −9.32 eV, and the next band begins 1.80 eV above that.", "The rest of the states lies in shells that aren't named, such as most elements' outer s, or in no orbital, as between the atoms. At the conduction-band bottom it is so large that the named shells are a poor description. Most metals' empty p shells aren't projected on, so their neighbours' counts and shares take in part of that weight."]}, "run_times": {"this_property": ["Our DFT code, r²SCAN+rVV10 single point with density of states (9 atoms, 5×5×5 k-mesh, 10×10×10 k-mesh for the density of states): 5 s on 16 vCPUs (Intel Xeon)."]}}